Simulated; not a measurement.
{"property": "core-level binding energies and their shifts (XPS)", "surface": "bare TiN(100)", "species": "What this step leaves on the surface.", "step": "Dissociative adsorption, on bare TiN(100): MoF₆ dissociates at its bond to F", "equation": "MoF₆ → MoF₅* + F*", "notation": "A star marks what is bound to the surface.", "molecules": ["MoF₆, molybdenum hexafluoride"], "structure_from": "r²SCAN+rVV10 in our DFT code relaxed it, after a search with a learned potential. In that functional the step's energy is -7.08 eV, where a negative one is downhill. That doesn't show that the step occurs, and the product may have lower forms.", "series": ["Core levels after a step on several surfaces: MoF₆ dissociates at its bond to F, changing the surface", "Core levels after a step on bare TiN(100): MF₆ dissociates at its bond to F, changing the central atom M"], "slab": "The slab was cut from the bulk crystal, with 4 atomic layers. The lowest 2 are held at the bulk's places. Here its cell has 52 Ti, 52 N, Mo and 6 F in all, on 1.16 nm², which makes 0.86 of the added species per nm².", "definition": "A binding energy is the energy that takes one electron out of that atom's core shell, with the other electrons relaxed and the nuclei held, as in the main line of an X-ray photoelectron spectrum (XPS). It counts from the Fermi level. For a shift from a gas, the clean face's work function is added. A shift is this line less the other, so that a positive one is a higher binding energy. Its initial-state part is the change in the depth of the shell's Kohn–Sham level without a hole, and its final-state part is the rest, which is negative where the hole is better screened. Satellites, multiplets and vibrations are left out.", "method": "Plane-wave PAW DFT in VASP 6.6.1, in r²SCAN, RPBE and PBEsol, all on that one structure, with a cutoff of 450 eV, real-space projectors, Gaussian smearing of 0.15 eV, a Γ-centred 3×3 mesh, and the Coulomb kernel cut off across the vacuum. The PAW files are Ti_sv, N_GW, Mo_sv and F. Each energy is the difference of two self-consistent total energies, with and without the hole (ΔSCF). The hole is spherical and has no spin, and the rest of the core is frozen. The runs are spin-polarised, with a free moment. The electron goes to the Fermi level. Our own classical correction, for a charge and its mirror image with the calculated dipole, takes out the repulsion of the hole's periodic images. Where a run lost the species' moment, it was started again with a moment held at first and then freed, and the lower state is used, unless that start failed or strongly magnetised the slab. Charges are Bader's, from critic2, and count the hole's own. They're only a rough guide to a shift, since a hole makes its atom's basin swell, and the border between two atoms of one element moves easily. So a species' gain of Bader electrons overstates what the hole draws from the slab, most of all where its atom is bonded to the surface. A bond here is a distance within about 0.4 Å of the sum of two covalent radii.", "scale": "The calculation gives only differences, so each functional is made to match one measured line of each element, which no shift depends on: Mo 3d5/2 at 227.9 eV from the Fermi level in molybdenum (as given by the X-Ray Data Booklet); F 1s at 694.31 eV in HF gas (as given by Beach, 1985); Ti 2p3/2 at 453.8 eV from the Fermi level in titanium (as given by the X-Ray Data Booklet); N 1s at 405.52 eV in NH3 gas (as given by Jana and Herbert, 2023).", "known_errors": "Our lab check was on faces of metals, clean and with atoms or small molecules. r²SCAN missed 19 measured shifts of the substrate's own top atoms by 0.07 eV on average, or 20% of their mean size (RPBE by 0.06 eV and PBEsol by 0.06 eV), and by 0.1 at most, and had the right sign in 15 of the 15 of 0.2 eV or more. It missed 34 binding energies by 0.20 eV on average, or 0.05% (RPBE by 0.26 eV and PBEsol by 0.27 eV), and by 0.7 at most. In a change of those from one species or surface to another it missed by 0.29 eV, or 23% of the changes' mean size. That met our own marks. It had no case like this one, with such a species on this sort of substrate, so these values' errors may be larger. A transition metal's own line in a compound is less sure: r²SCAN missed 6 measured shifts of Ti, Cr, Fe and Co between gases by 0.45 eV on average, or 18% (HSE06 by 0.30 eV). The scale of Mo and Ti is set in a metallic crystal, and carries over to other materials less well. On such scales r²SCAN's binding energies of gases were off from measurements by -0.1 to +0.1 eV for Sn, -1.2 to -0.3 eV for Ti, -1.1 to -0.3 eV for Cr, +0.3 to +0.4 eV for Fe and +0.2 to +0.9 eV for Co (at most 0.3%), and no other element was tested. A distance between such a line and another element's has that error too, and shifts between like compounds should be surer. On the molecules by which we chose the PAW files, r²SCAN's shifts differed on average from those of all-electron PySCF, whose whole core relaxes, by 0.17 eV for Mo (3%; 4 molecules; 0.04 eV in the final-state part alone), 0.03 eV for F (3%; 8 molecules; 0.01 eV in the final-state part alone), 0.09 eV for Ti (3%; 3 molecules; 0.10 eV in the final-state part alone) and 0.04 eV for N (1%; 8 molecules; 0.02 eV in the final-state part alone). In tests on Al, Cu or Ru, a line moved by 0.02 eV on average and 0.07 at most with the holes twice as far apart, at the same coverage (6 holes, in PBEsol); by 0.01 eV on average and 0.02 at most with a finer k-mesh (6 holes, in PBEsol); by 0.04 eV on average and 0.14 at most with a cutoff of 600 eV and exact projectors (6 holes, in r²SCAN). At the top of a tall species the holes' distance moved one by 0.11 eV. No thicker slab of a metal was tested. No shift of a surface species from a free molecule was checked against measurements, and such a one also has the error of the face's vacuum level. The lines are for this coverage, and include the field of the species in the other cells. In three PBEsol tests outside metals, a quarter of the coverage moved a line by 0.14 to 0.37 eV, or 14 to 27% of the species' change to the vacuum level. A line also depends on its structure: bonds 0.02 Å shorter moved one molecule's Hf 4f by 0.22 eV.", "doubts_on_the_structure": ["The program warned of the electronic state or energy of the path's end (density in vacuum)."], "substrate": {"about": "Its own lines are of a hole in a supercell of 128 atoms of the bulk crystal, at the slab's calculated lattice. The scales' crystals have lattices of their own, so even a pure metal's line can differ a little from the one that sets its scale.", "binding_energy_eV": {"Ti 2p3/2": {"r²SCAN": 454.73, "RPBE": 454.75, "PBEsol": 454.76}, "N 1s": {"r²SCAN": 397.22, "RPBE": 397.22, "PBEsol": 397.43}}, "clean_face's_work_function_eV": {"r²SCAN": 2.71, "RPBE": 2.63, "PBEsol": 2.91}, "work_function_with_the_species_in_r²SCAN_eV": 5.09}, "lines": [{"line": "Mo 3d5/2", "atom": "Mo1", "which_is": "Mo in F5Mo, bonded to 5 F, and to N of the surface", "atoms_like_it_with_itself": 1, "bond_lengths_ang": {"F": [1.89, 2.05, 2.06, 2.06, 2.06], "surface N": [2.11]}, "height_over_the_clean_face's_outermost_heavy_atom_ang": 2.1, "doubt": "The atom has a moment, so its measured line is split by the hole's spin, and this is only about the mean of those parts.", "binding_energy_eV": {"r²SCAN": 229.3, "RPBE": 229.2, "PBEsol": 229.2}, "shifts": [{"from": "free MoF6's Mo bonded to 6 F", "eV": {"r²SCAN": -11.66, "RPBE": -11.1, "PBEsol": -10.81}, "initial-state_part_in_r²SCAN_eV": -7.7, "final-state_part_in_r²SCAN_eV": -3.96}], "in_r²SCAN": {"bader_charge_without_and_with_the_hole_e": [2.15, 1.88], "species'_gain_of_bader_electrons_with_the_hole": 1.11, "moment_without_and_with_the_hole_muB": [1.94, 1.76], "correction_for_the_hole's_images_already_included_eV": 0.0}}, {"line": "F 1s", "atom": "F2", "which_is": "F, bonded to Ti of the surface", "atoms_like_it_with_itself": 1, "bond_lengths_ang": {"surface Ti": [1.78]}, "height_over_the_clean_face's_outermost_heavy_atom_ang": 2.0, "binding_energy_eV": {"r²SCAN": 683.88, "RPBE": 683.85, "PBEsol": 683.88}, "shifts": [{"from": "free MoF6's F bonded to Mo", "eV": {"r²SCAN": -6.55, "RPBE": -6.41, "PBEsol": -6.31}, "initial-state_part_in_r²SCAN_eV": -4.19, "final-state_part_in_r²SCAN_eV": -2.36}], "in_r²SCAN": {"bader_charge_without_and_with_the_hole_e": [-0.64, 0.02], "species'_gain_of_bader_electrons_with_the_hole": 0.44, "correction_for_the_hole's_images_already_included_eV": -0.03}}, {"line": "F 1s", "atom": "F3", "which_is": "F in F5Mo, bonded to Mo, and to Ti of the surface", "atoms_like_it_with_itself": 4, "bond_lengths_ang": {"Mo": [2.06], "surface Ti": [2.02]}, "height_over_the_clean_face's_outermost_heavy_atom_ang": 2.0, "binding_energy_eV": {"r²SCAN": 684.76, "RPBE": 684.68, "PBEsol": 684.78}, "shifts": [{"from": "free MoF6's F bonded to Mo", "eV": {"r²SCAN": -5.68, "RPBE": -5.58, "PBEsol": -5.41}, "initial-state_part_in_r²SCAN_eV": -3.5, "final-state_part_in_r²SCAN_eV": -2.18}], "in_r²SCAN": {"bader_charge_without_and_with_the_hole_e": [-0.72, -0.02], "species'_gain_of_bader_electrons_with_the_hole": 0.56, "range_of_the_like_atoms'_initial-state_shifts_from_this_one_eV": [-0.05, 0.02], "correction_for_the_hole's_images_already_included_eV": -0.02}}, {"line": "F 1s", "atom": "F4", "which_is": "F in F5Mo, bonded to Mo", "atoms_like_it_with_itself": 1, "bond_lengths_ang": {"Mo": [1.89]}, "height_over_the_clean_face's_outermost_heavy_atom_ang": 4.0, "binding_energy_eV": {"r²SCAN": 683.28, "RPBE": 683.44, "PBEsol": 683.55}, "shifts": [{"from": "free MoF6's F bonded to Mo", "eV": {"r²SCAN": -7.16, "RPBE": -6.81, "PBEsol": -6.64}, "initial-state_part_in_r²SCAN_eV": -4.86, "final-state_part_in_r²SCAN_eV": -2.3}], "in_r²SCAN": {"bader_charge_without_and_with_the_hole_e": [-0.63, 0.02], "species'_gain_of_bader_electrons_with_the_hole": 0.75, "correction_for_the_hole's_images_already_included_eV": -0.15}}, {"line": "Ti 2p3/2", "atom": "Ti5", "which_is": "surface Ti bonded to 5 N, and to F of the species", "atoms_like_it_with_itself": 4, "bond_lengths_ang": {"N": [2.07, 2.12, 2.12, 2.14, 2.16], "species F": [2.02]}, "height_over_the_clean_face's_outermost_heavy_atom_ang": 0.0, "binding_energy_eV": {"r²SCAN": null, "RPBE": null, "PBEsol": null}}, {"line": "Ti 2p3/2", "atom": "Ti6", "which_is": "surface Ti bonded to 5 N, and to F of the species", "atoms_like_it_with_itself": 1, "bond_lengths_ang": {"N": [2.11, 2.12, 2.13, 2.15, 2.31], "species F": [1.78]}, "height_over_the_clean_face's_outermost_heavy_atom_ang": 0.2, "binding_energy_eV": {"r²SCAN": null, "RPBE": null, "PBEsol": null}}, {"line": "N 1s", "atom": "N7", "which_is": "surface N bonded to 5 Ti, and to Mo of the species", "atoms_like_it_with_itself": 1, "bond_lengths_ang": {"Ti": [2.02, 2.16, 2.18, 2.18, 2.18], "species Mo": [2.11]}, "height_over_the_clean_face's_outermost_heavy_atom_ang": 0.0, "binding_energy_eV": {"r²SCAN": 397.29, "RPBE": 397.38, "PBEsol": 397.64}, "shifts": [{"from": "the substrate's own line", "eV": {"r²SCAN": 0.07, "RPBE": 0.16, "PBEsol": 0.2}, "initial-state_part_in_r²SCAN_eV": 0.1, "final-state_part_in_r²SCAN_eV": -0.03}], "in_r²SCAN": {"bader_charge_without_and_with_the_hole_e": [-1.78, -1.5], "correction_for_the_hole's_images_already_included_eV": 0.0}}], "agreement_of_the_functionals": {"shifts_whose_sign_they_agree_on": 4, "shifts_whose_sign_they_disagree_on": 0, "other_shifts_within_0.1_eV_of_zero_in_one_or_more": 1, "their_mean_span": "0.40 eV, or 6% of the shifts' mean size"}, "clean_face's_top_atoms'_binding_energies_in_r²SCAN_eV": ["N bonded to 5 Ti, 0.0 Å deep: 396.83", "Ti bonded to 5 N, 0.2 Å deep: 454.80", "N bonded to 6 Ti, 2.2 Å deep: 397.44", "Ti bonded to 6 N, 2.2 Å deep: 454.55"], "structure": {"about": "In Å, with z along the outward normal. The atoms with lines are numbered, and the rest of the species and the slab's nearest atoms follow.", "cell_ang": [[10.77, 0.0, 0.0], [0.0, 10.77, 0.0], [0.0, 0.0, 21.0]], "atoms": ["Mo1 0.00 0.00 0.00", "F2 4.61 -1.27 -0.12", "F3 -2.02 -0.41 -0.08", "F4 0.00 0.00 1.89", "Ti5 -2.11 -0.41 -2.09", "Ti6 4.59 -1.25 -1.90", "N7 0.01 0.00 -2.11", "F 2.01 0.43 -0.09", "F -0.40 2.02 -0.08", "F 0.41 -2.02 -0.08", "Ti 0.42 -2.14 -2.09", "Ti 2.15 0.42 -2.09", "Ti 0.02 0.00 -4.14", "Ti -0.41 2.14 -2.09", "N -4.14 -0.83 -2.14", "N -2.06 -0.41 -4.21", "N 4.99 -3.32 -2.13", "N -2.49 1.67 -2.14", "N 2.52 -1.67 -2.16", "N -1.65 -2.50 -2.14", "N 4.17 0.84 -2.13", "N 4.57 -1.24 -4.20", "N 1.68 2.51 -2.14", "N 0.43 -2.07 -4.20", "Ti -3.72 -2.91 -2.24", "Ti -4.56 1.25 -2.24", "N -0.40 2.07 -4.21", "N 2.09 0.42 -4.21", "N 0.85 -4.15 -2.11", "N -0.82 4.16 -2.11", "Ti -4.14 -0.83 -4.25", "Ti -2.45 1.64 -4.25", "Ti 2.93 -3.73 -2.24", "Ti -1.64 -2.45 -4.25"]}, "run_times": ["the ground state of a slab in VASP, in PBEsol and then RPBE and then r²SCAN (111 atoms): 5,650 s on 16 vCPUs (Intel Xeon).", "the ground state of a slab in VASP, in r²SCAN and then RPBE and then PBEsol (111 atoms): 3,652 s on 16 vCPUs (AMD EPYC).", "a core hole of a slab in VASP, in PBEsol and then RPBE and then r²SCAN, 7 runs (111 atoms): 5,441 to 10,160 s each on 16 vCPUs (AMD EPYC, Intel Xeon)."]}